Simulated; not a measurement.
{"film": "HfSi", "face": "HfSi(210)", "precursor": "HfCl4", "co_reactants": ["SiCl4", "H2"], "about": "A calculated cycle of thermal atomic layer deposition (ALD), in growth on one face of the film itself, so it says nothing of nucleation on another material. Its values are calculated, and use a measurement only where they say so. The precursor and the process may never have been tried, and volatility wasn't calculated. * marks an adsorbed species, (g) a gas and (s) a solid. Formulas show which atoms are joined, and no multiple bonds.", "caveat": "In rev-vdW-DF2's tests of this slab with Cl, CO and an adatom, a finer k-mesh than the energies' moved an energy of adsorption by up to 0.004 eV (0.2%), a wider cell (where the site was the same) by 0.009 eV (0.5%), and more held layers by 0.07 eV (4.1%), where the percentages are of those energies' mean size.", "series": ["Thermal ALD on HfSi(210) with SiCl4 and then H2, in which the metal's precursor changes", "Thermal ALD on HfSi(210) from HfCl4, in which the co-reactant changes", "Thermal ALD from HfCl4 and SiCl4 and then H2, in which the film or its face changes"], "conditions": "HfCl4 at 10 Pa for 2 s, then SiCl4 at 100 Pa for 10 s, then H2 at 100 Pa for 10 s, each followed by 5 s in vacuum.", "method": {"slab": "The slab was cut from the crystal at rev-vdW-DF2's lattice (a = 6.878, b = 3.778, c = 5.234 Å), and is 6.0 Å thick, with its lowest 42% of atoms held and Si outermost. In rev-vdW-DF2 it had the lowest surface energy of 39 endings of 9 low-index faces that aren't polar, each in its smallest cell, at chemical potentials midway between those of the film's equilibria with its two neighbouring solids.", "dft": "Plane-wave PAW DFT in our DFT code. Each adsorbed fragment and each step was calculated alone on a slab about 11 to 14 Å wide. Learned potentials proposed poses and paths, and rev-vdW-DF2 gave the structures and the adsorbates' harmonic vibrations. r²SCAN+rVV10, optB88-vdW and RPBE are single points on those. optB88-vdW is close kin to rev-vdW-DF2, so their agreement shows little. RPBE has no dispersion, and can leave a molecule unbound on those structures, which acts as a false barrier to its landing, so its kinetics means little for bulky precursors.", "network": "The steps were listed by rule: the loss of each ligand, the scissions of small fragments, chosen transfers of H and of ligands, and the ways to volatile products. A step outside that list may be faster. A metal complex or silane that any of our cycles doses is taken only in the pose in which it lands, even where a step makes it on the face. Some have a form that is lower by 0.2 to about 2 eV, so such a step can be far too slow.", "rates": "Harmonic transition-state theory, on the adsorbates' own modes less a saddle's lowest, with those under 50 cm⁻¹ raised to that, and ideal gases with their full entropy. There's no tunnelling, and equivalent paths count once. Diffusion and a molecule's landing in its adsorbed state are assumed to have no barrier. An atom joins or leaves a solid, with no barrier, as a bare adatom. On a flat face a lone one usually lies well above the solid, so the last ligand may leave more easily at a real step or island. A metal atom can also do so with one of the face's O, as at a kink, and in a further run with one halogen. Either can give etching, which may or may not be real. Where DFT's layers of a compound film's own elements, or of Al or Zn, gather into islands, atoms also pass straight between those and the solids, which can speed etching as well as growth, though a step's values are a lone adatom's. Other atoms first have to leave theirs.", "simulation": "Our own mean-field rate equations, with 15 sites a nm² and nothing fitted to measurements, ran from the clean face for up to 100 cycles. Residues can go on building up for thousands, so even a growth that isn't marked as still changing may later fall, or stop. By-products never return, one with a metal, Si or B but no C or H leaves no faster than its vapour pressure in that functional allows (where it isn't also a reactant, and the calculated solids and 100 Pa of O2 can make it up; RPBE's is often many powers of ten above the others', and can give false etching), and the face keeps its structure. In a cycle, residues stay on top and block the face, and a solid that their chemical potentials favour is only noted. The precursor was also run by itself, on the steps that all its cycles on this face share, and once more with its metal's carbides, nitrides, oxides and phosphides free to grow and one atomic layer of the film within reach. Any carbon of its own can also become graphite, with no barrier, in a third such run, and in no other. In those three its own O, and its N except on a nitride, are crowded as its other fragments are. No other solid has a surface of its own, so the model can miss the growth of an oxide that ends a real window. The cycles ended sooner only where they repeated exactly, or were very slow to integrate. Any others are marked as still changing if their deposit varied by over 5% plus 0.005 atoms a nm² in the last 30, unless they swing. A swing's mean can depend on the time steps. The metal and each calculated compound of the film's two elements can grow, with no barrier to nucleation or to mixing, though a bare metal atom reaches a compound only through its pure solid, and one atomic layer of the earlier film can react in each cycle, or in the whole of a reactant's run by itself. Many windows rest on that depth. Si or B that nothing takes up stays adsorbed, so its dose limits itself by assumption. Bare foreign adatoms that are under 1e-20 a site name no solid, unless the face also holds islands of them, or bare carbon chains.", "crowding": "A fragment's binding weakens as in DFT's layers of it, or of one with the same two or more atoms other than H, and steeply beyond the densest, which a small cell can make too sharp for a large ligand. Any other, and NH3, is raised by the layer's spreading pressure times its van der Waals footprint, and if it's volatile by at most its binding. Any attraction in DFT's layers is left out, unless single atoms gather into islands. A gas with a calculated vapour pressure counts as volatile above 1e-4 Pa, a sharp switch that can itself start or stop the growth. Only this cycle's own layers lend their curves, so another cycle on this face may crowd the same fragment differently. A molecule that may lie on top of the layer takes almost no room, so one that evaporates slowly can pile up past a layer. A metal complex's saddle is raised as its reactants are, and any other by the mean of its two sides. There are no hydrogen bonds between unlike species, so NH3 and H2O are hindered too much. In 5678 of our rev-vdW-DF2 calculations of a fragment or a saddle in a layer of another, made after this rule was chosen, the mean rise was 0.52 eV, and 0.80 eV by this rule, whose mean error was 0.50 eV (77% of the rises' mean size). 40% of those layers were of O, CO, Cl or F, and 75% on pure metals. A full layer can jam, since a step's products need their whole size in it, which can give a false lack of growth. Growth can be very sensitive to those sizes: making one residue 7% smaller cut one cycle's a hundredfold, and giving fragments that differ only in H their own sizes, in place of one, moved some onsets by over 200 K, in several functionals alike. The model also assumes that H crowds only H, that bare metal atoms crowd only each other, that a co-reactant's own O, N, halogen, Si, B, Al or Zn species crowd only each other (but for O beside a halide or oxide precursor), and that all the rest crowd each other. In DFT's layers those groups do crowd each other. The assumption stands in for a real layer's defects and for reactions on top of it, so the groups' amounts can add up to more than a real face holds. One further run has a single group."}, "checks_against_measurements": ["This model missed our pass mark against published processes (70% of each outcome right, and temperatures within 50 K, better than guessing their median and 75% in order). So did an earlier version, whose cases guided its changes. It ran at its own doses, on flat faces, and is fitted to no case, but wasn't built blind to any. Growth counted, self-limited or not, at any temperature that the paper tried, unless one foreign solid stayed favoured. The figures are rev-vdW-DF2's. Its new cases are too few for a pass. Of 6 processes that grew the metal, it grew it in 3, but all of those are just old cases with one more dose. In 6 that grew an oxide or a nitride, it grew no metal, but nothing else either. For 7 precursors, its temperatures of decomposition were a mean 219 K from the published ones (42% of the absolute temperature; +162 K with its sign), or 120 K (23%; +40 K) if their carbon can become graphite, against 85 K for guessing their median. Many of the published ones are only upper bounds, and one is disputed. On the old cases, which are no test of the changes, it grew the metal in 19 of the 24 that did (RPBE in 4, and rev-vdW-DF2 in 2 if every adsorbate crowds every other), and wrongly in 3 of the 11 that didn't. It was off by 78 K (16%; +58 K) in 18 lowest reported temperatures of growth, against 47 K for guessing, and by 267 K (50%; +255 K) in 8 of decomposition, or 126 K (24%; +37 K) with graphite, against 86 K. Temperatures outside 50 to 650 °C count as those ends, and without graphite 9 of the 15 precursors didn't decompose below 650 °C. Most of the processes that grew the metal burn the ligands of Ru, Rh or Ir, and none confirms the model's growth from a chloride, or of a silicide or an aluminide.", "The model also missed our pass mark on published processes for Co, Cu, Ni, Pt, W and four nitrides, with no silicide or aluminide among them. They were listed beforehand, but the model was then changed after runs on closely related cycles, and a few weren't calculated. In rev-vdW-DF2 it grew the metal in 13 of 15 that did (7 if every adsorbate crowds every other, and 4 in RPBE), though two of those were only a Cu precursor's own decomposition. The count stayed at 13 until more of nitrogen's steps were added, which made it 14, but that came after these results had been seen, so the gain is no test. It grew the metal in just 2 of 12 more that had been set aside as poorer tests. It grew a conducting nitride in 2 of 10 that did, and only from 450 °C. Of 28 that gave an oxide, another nitride or nothing, it wrongly grew the conductor in 11 (4 with that crowding), and nothing in 14. With O₂ or O₃ as the only co-reactant, all 12 processes of Co, Cu, Ni and W really gave oxides, but it gave the metal in 7. It was off by a mean 122 K (23% of the absolute temperature; +89 K with its sign) in 11 lowest reported temperatures of growth, most of all on the nitrides, against 79 K for guessing their median. In 11 temperatures of decomposition, many only bounds and none on Cu or Ni, it was off by 264 K (51%; +264 K), or 135 K (26%; +84 K) with graphite, against 66 K. Those figures count as 650 °C the 2 that didn't grow below that, and the 7 that didn't decompose (1 with graphite).", "Against the tabulated enthalpies of 26 whole reactions of 12 precursors (halides, carbonyls and RuO₄), for each molecule of precursor, the mean absolute error was 1.57 eV (47% of the mean size) in rev-vdW-DF2, 1.59 (47%) in r²SCAN+rVV10, 1.94 (57%) in optB88-vdW and 1.76 (52%) in RPBE. Every one was too far uphill in every method, so the methods' spread doesn't show this error. VASP repeated three of them in all but RPBE, and was a further 0.05 to 0.36 eV uphill (2% to 13% of the error). In rev-vdW-DF2, 93 differences between them of over 0.3 eV (5.1 on average) were 15% off, and 95% had the right sign. So rev-vdW-DF2 missed our pass mark (0.5 eV and 15%). For 3 that burn two precursors' ligands, the mean absolute error was 5.53 eV (8.9% of the mean size) in rev-vdW-DF2, 4.46 (7.1%) in r²SCAN+rVV10, 5.67 (9.1%) in optB88-vdW and 4.88 (7.8%) in RPBE. So rev-vdW-DF2 missed our pass mark (the same).", "Against 15 barriers of small molecules on Ru, Rh, Ir and NiAl, derived from measurements (three are those of functionals that match molecular beams, one of them RPBE), the mean absolute error was 0.41 eV (46% of the mean size) in rev-vdW-DF2, 0.50 (55%) in r²SCAN+rVV10, 0.35 (39%) in optB88-vdW and 0.16 (18%) in RPBE. On average rev-vdW-DF2 put the 7 from the gas 0.56 eV (77%) too low, the 5 splittings on the surface 0.29 eV (31%) too low and the 3 recombinations 0.28 eV (22%) too high. In rev-vdW-DF2, 29 differences between them of over 0.2 eV (0.87 on average) were 58% off, and 86% had the right sign. So rev-vdW-DF2 missed our pass mark (0.2 eV and 25%, with differences under 50% off and 85% right in sign). RPBE met it. Trends between faces are barely tested. No measured case had a halogen, a precursor or a large ligand, or was on Mo or a silicide.", "Against 9 binding energies of H, O and small molecules on Ru, Rh and Ir, derived from measurements, the mean absolute error was 0.33 eV (29% of the mean size) in rev-vdW-DF2, 0.49 (43%) in r²SCAN+rVV10, 0.33 (29%) in optB88-vdW and 0.29 (25%) in RPBE. In rev-vdW-DF2, all of them were too strong. RPBE's error is mostly that of NH₃ and two alkanes, which it binds too weakly or not at all. In rev-vdW-DF2, 7 differences between them of over 0.2 eV (0.61 on average) were 25% off, and 100% had the right sign. So rev-vdW-DF2 missed our pass mark (0.2 eV and 25%, with differences under 50% off and 85% right in sign). Trends between faces are barely tested. No measured case had a halogen, a precursor or a large ligand, or was on Mo or a compound."], "this_network": {"fragments": 25, "steps": {"with a saddle": 30, "with no saddle on their lowest proposed path": 1, "dropped, since a fragment of theirs falls apart by itself": 2, "left out for want of a value": 1}, "layers": 7, "left_out": ["SiCl* + H* → HCl* + Si*"]}, "how_steps_are_given": "Each functional's list is the reaction energy and the barrier (electronic, in eV), and log10 of the rate constant per second at 200, 300 and 400 °C. All are for the bare face, and count from reactants that lie apart, so crowding changes them. A rate is the constant times each reactant's coverage, and a landing's is for one site at its dose's pressure. The bonds and the prefactor are rev-vdW-DF2's, and the prefactor goes with the electronic barrier at 300 °C. The lists of fastest steps rank only scissions, chosen transfers and desorption, and not additions or most other reverse steps, which may be faster.", "cycle": {"simulation": "rev-vdW-DF2's at 400 °C", "outcome": "no growth of HfSi", "route": "A closed route for one unit of film, which doesn't run at any useful rate. It's pieced together from the commonest steps in any of that simulation's cycles, with a preference for taking up a co-reactant and for ordinary by-products.", "net": {"reaction": "HfCl4(g) + SiCl4(g) + 4 H2(g) → HfSi(s) + 8 HCl(g)", "electronic energy, and free energy at 200, 300 and 400 °C with each gas at 1 bar, in eV": {"rev-vdW-DF2": [6.89, 5.46, 5.16, 4.86], "r²SCAN+rVV10": [7.23, 5.81, 5.5, 5.2], "optB88-vdW": [7.45, 6.03, 5.72, 5.42], "RPBE": [6.73, 5.3, 5.0, 4.7]}, "agreement": "The functionals agree on the sign at 300 °C, where they differ by up to 0.72 eV, or 13% of its mean size."}, "doses": [{"dose": "HfCl4", "sum": "HfCl4(g) + Si* → HfSi(s) + 4 Cl*", "steps": [{"step": "HfCl4(g) → HfCl4*", "rev-vdW-DF2": [-2.69, 0.0, 3.7, 3.6, 3.6], "r²SCAN+rVV10": [-2.87, 0.0, 3.7, 3.6, 3.6], "optB88-vdW": [-2.71, 0.0, 3.7, 3.6, 3.6], "RPBE": [-1.09, 0.0, 3.7, 3.6, 3.6]}, {"step": "HfCl4* → HfCl3* + Cl*", "rev-vdW-DF2": [0.08, 0.4, 8.4, 9.2, 9.7], "r²SCAN+rVV10": [0.07, 0.42, 8.2, 9.0, 9.5], "optB88-vdW": [0.05, 0.38, 8.7, 9.4, 9.8], "RPBE": [-0.21, 0.44, 8.0, 8.8, 9.4], "bonds_at_the_saddle": "Hf–Cl 3.12 Å", "log10_prefactor": 12.7}, {"step": "HfCl3* → HfCl2* + Cl*", "rev-vdW-DF2": [0.56, 0.81, 3.7, 5.1, 6.2], "r²SCAN+rVV10": [0.69, 0.95, 2.1, 3.9, 5.1], "optB88-vdW": [0.57, 0.85, 3.2, 4.8, 5.9], "RPBE": [0.62, 1.06, 1.0, 3.0, 4.4], "bonds_at_the_saddle": "Hf–Cl 3.42 Å", "log10_prefactor": 12.3}, {"step": "HfCl2* → HfCl* + Cl*", "rev-vdW-DF2": [1.06, 1.35, -1.1, 1.4, 3.1], "r²SCAN+rVV10": [1.22, 1.5, -2.7, 0.1, 2.0], "optB88-vdW": [1.03, 1.35, -1.1, 1.4, 3.1], "RPBE": [0.99, 1.22, 0.3, 2.6, 4.2], "bonds_at_the_saddle": "Hf–Cl 3.23 Å", "log10_prefactor": 13.3}, {"step": "HfCl* → Hf* + Cl*", "rev-vdW-DF2": [0.97, 1.15, 0.5, 2.6, 4.1], "r²SCAN+rVV10": [1.14, 1.3, -1.2, 1.2, 2.9], "optB88-vdW": [0.94, 1.16, 0.4, 2.5, 4.0], "RPBE": [0.93, 1.25, -0.6, 1.7, 3.4], "bonds_at_the_saddle": "Hf–Cl 3.28 Å", "log10_prefactor": 12.7}, {"step": "Hf* → Hf(s)", "reaction_energy_eV": {"rev-vdW-DF2": -1.46, "r²SCAN+rVV10": -1.71, "optB88-vdW": -1.49, "RPBE": -1.51}}, {"step": "Hf(s) + Si* → HfSi(s)", "reaction_energy_eV": {"rev-vdW-DF2": -1.74, "r²SCAN+rVV10": -1.95, "optB88-vdW": -1.7, "RPBE": -1.73}}]}, {"dose": "SiCl4", "sum": "SiCl4(g) → SiCl3* + Cl*", "steps": [{"step": "SiCl4(g) → SiCl4*", "rev-vdW-DF2": [-0.64, 0.0, 4.8, 4.8, 4.7], "r²SCAN+rVV10": [-0.68, 0.0, 4.8, 4.8, 4.7], "optB88-vdW": [-0.73, 0.0, 4.8, 4.8, 4.7], "RPBE": [0.19, 0.19, -0.7, -0.1, 0.4]}, {"step": "SiCl4* → SiCl3* + Cl*", "rev-vdW-DF2": [-2.24, 0.23, 10.1, 10.5, 10.8], "r²SCAN+rVV10": [-2.12, 0.33, 9.1, 9.7, 10.1], "optB88-vdW": [-2.25, 0.26, 9.8, 10.3, 10.6], "RPBE": [-1.84, 0.45, 7.8, 8.6, 9.1], "bonds_at_the_saddle": "Si–Cl 2.08 Å", "log10_prefactor": 12.5}]}, {"dose": "H2", "sum": "SiCl3* + 4 H2(g) + 5 Cl* → 8 HCl(g) + Si*", "steps": [{"step": "SiCl3* → SiCl2* + Cl*", "rev-vdW-DF2": [-0.35, 0.08, 12.0, 12.1, 12.2], "r²SCAN+rVV10": [-0.3, 0.12, 11.6, 11.8, 12.0], "optB88-vdW": [-0.35, 0.07, 12.1, 12.2, 12.3], "RPBE": [-0.27, 0.07, 12.1, 12.3, 12.3], "bonds_at_the_saddle": "Si–Cl 2.87 Å", "log10_prefactor": 12.8}, {"step": "SiCl2* → SiCl* + Cl*", "rev-vdW-DF2": [-0.29, 0.1, 11.8, 12.0, 12.1], "r²SCAN+rVV10": [-0.3, 0.17, 11.0, 11.3, 11.5], "optB88-vdW": [-0.36, 0.06, 12.1, 12.3, 12.4], "RPBE": [-0.42, 0.11, 11.7, 11.9, 12.0], "bonds_at_the_saddle": "Si–Cl 2.88 Å", "log10_prefactor": 12.8}, {"step": "H2(g) → H2*", "times": "4", "rev-vdW-DF2": [-0.38, 0.0, 5.8, 5.7, 5.7], "r²SCAN+rVV10": [-0.44, 0.0, 5.8, 5.7, 5.7], "optB88-vdW": [-0.37, 0.0, 5.8, 5.7, 5.7], "RPBE": [-0.18, 0.0, 5.5, 5.4, 5.4]}, {"step": "SiCl* → Cl* + Si*", "rev-vdW-DF2": [-0.46, 0.15, 11.3, 11.6, 11.8], "r²SCAN+rVV10": [-0.58, 0.17, 11.1, 11.4, 11.6], "optB88-vdW": [-0.44, 0.18, 11.0, 11.3, 11.5], "RPBE": [-0.55, 0.18, 10.9, 11.3, 11.5], "bonds_at_the_saddle": "Si–Cl 2.59 Å", "log10_prefactor": 12.9}, {"step": "H2* → 2 H*", "times": "4", "rev-vdW-DF2": [-0.09, 0.58, 7.4, 8.3, 8.9], "r²SCAN+rVV10": [-0.1, 0.61, 7.2, 8.1, 8.7], "optB88-vdW": [-0.05, 0.62, 7.1, 8.0, 8.7], "RPBE": [0.03, 0.65, 6.7, 7.7, 8.4], "bonds_at_the_saddle": "H–H 1.29 Å", "log10_prefactor": 13.4}, {"step": "Cl* + H* → HCl(g)", "times": "8", "note": "No minimum was found for HCl*, whose pieces stand for it.", "rev-vdW-DF2": [1.99, 1.99, -5.9, -2.2, 0.3], "r²SCAN+rVV10": [2.1, 2.1, -7.0, -3.1, -0.4], "optB88-vdW": [2.07, 2.07, -6.7, -2.9, -0.2], "RPBE": [1.53, 1.53, -0.9, 1.9, 3.8], "log10_prefactor": 15.3}]}]}, "competing_reactions": {"fastest_steps_of_each_reactant_and_ligand": {"HfCl4*": [{"step": "HfCl4* → HfCl3* + Cl*", "values": "as above"}, {"step": "HfCl4* + Si* → HfCl3* + SiCl*", "rev-vdW-DF2": [0.54, -3.3, -0.5, 1.4], "r²SCAN+rVV10": [0.65, 1.63, -4.8, -1.8, 0.3], "optB88-vdW": [0.49, 1.49, -3.3, -0.6, 1.4], "RPBE": [0.34, 1.53, -3.7, -0.9, 1.1], "bonds_at_the_saddle": "Hf–Cl 3.77 Å, Cl–Si 2.15 Å", "log10_prefactor": 12.5}, {"step": "HfCl4* + H* → HfCl3* + Cl* + H*", "note": "No minimum was found for HCl*, whose pieces stand for it.", "rev-vdW-DF2": [0.08, -8.0, -4.1, -1.4], "r²SCAN+rVV10": [0.07, 2.16, -8.8, -4.8, -2.0], "optB88-vdW": [0.05, 2.13, -8.5, -4.5, -1.7], "RPBE": [-0.21, 1.86, -5.6, -2.1, 0.3], "bonds_at_the_saddle": "Hf–Cl 4.29 Å, Cl–H 1.40 Å", "log10_prefactor": 14.2}, {"step": "HfCl4* → HfCl4(g)", "rev-vdW-DF2": [2.69, 2.69, -10.3, -5.5, -2.2], "r²SCAN+rVV10": [2.87, 2.87, -12.2, -7.1, -3.5], "optB88-vdW": [2.71, 2.71, -10.5, -5.6, -2.3], "RPBE": [1.09, 1.09, 6.8, 8.6, 9.8], "log10_prefactor": 18.2}], "SiCl4*": [{"step": "SiCl4* → SiCl4(g)", "rev-vdW-DF2": [0.64, 0.64, 9.6, 10.6, 11.3], "r²SCAN+rVV10": [0.68, 0.68, 9.2, 10.3, 11.0], "optB88-vdW": [0.73, 0.73, 8.7, 9.8, 10.6], "RPBE": [-0.19, 0.0, 13.0, 13.1, 13.1], "log10_prefactor": 16.2}, {"step": "SiCl4* → SiCl3* + Cl*", "values": "as above"}], "H2*": [{"step": "H2* → H2(g)", "rev-vdW-DF2": [0.38, 0.38, 11.0, 11.6, 11.9], "r²SCAN+rVV10": [0.44, 0.44, 10.4, 11.1, 11.5], "optB88-vdW": [0.37, 0.37, 11.2, 11.7, 12.1], "RPBE": [0.18, 0.18, 13.0, 13.1, 13.1], "log10_prefactor": 14.9}, {"step": "H2* → 2 H*", "values": "as above"}, {"step": "H2* + Cl* → Cl* + 2 H*", "note": "No minimum was found for HCl*, whose pieces stand for it.", "rev-vdW-DF2": [-0.09, 1.49, -2.6, 0.1, 1.9], "r²SCAN+rVV10": [-0.1, 1.54, -3.1, -0.3, 1.6], "optB88-vdW": [-0.05, 1.58, -3.6, -0.7, 1.3], "RPBE": [0.03, 1.55, -3.2, -0.5, 1.5], "bonds_at_the_saddle": "H–H 1.56 Å, H–Cl 1.34 Å", "log10_prefactor": 13.2}]}, "the_precursor_alone": {"about": "One dose and purge of the precursor on the clean face at 400 °C, in rev-vdW-DF2's simulation.", "gases_given_off_less_taken_up_per_nm2": {"HfCl4(g)": -1.1}, "left_on_each_nm2": {"Cl*": 0.98, "HfCl3*": 0.97, "HfCl4*": 0.098, "Si*": 0.06}, "one_of_its_routes": "HfCl4(g) → HfCl3* + Cl*", "steps": [{"step": "HfCl4(g) → HfCl4*", "values": "as above"}, {"step": "HfCl4* → HfCl3* + Cl*", "values": "as above"}]}, "by_thermodynamics": {"about": "Each reactant's most favourable overall reaction by itself or with the film, whatever its rate, among the calculated solids and this network's gases, by rev-vdW-DF2's free energy at 300 °C.", "HfCl4": "none", "SiCl4": {"reaction": "3 HfSi(s) + SiCl4(g) → 2 HfSi2(s) + HfCl4(g)", "electronic energy, and free energy at 200, 300 and 400 °C with each gas at 1 bar, in eV": {"rev-vdW-DF2": [-1.18, -1.35, -1.38, -1.42], "r²SCAN+rVV10": [-0.95, -1.13, -1.16, -1.19], "optB88-vdW": [-1.26, -1.44, -1.47, -1.5], "RPBE": [-1.27, -1.44, -1.47, -1.51]}, "agreement": "The functionals agree on the sign at 300 °C, where they differ by up to 0.31 eV, or 23% of its mean size."}, "H2": "none"}, "decomposition_in_the_gas": {"method": "Single points in Gaussian bases in our DFT code, on PBE0-D3(BJ) structures, for the single steps that a search with the learned potential OrbMol-v2 found likeliest. Saddles have transition-state theory's rates, and bonds that break without one a ceiling, from rejoining at every collision. The rates are for 10 Pa of the vapour in 100 Pa of N2, and are forward ones alone, so less is lost where the products rejoin. Surfaces, chains and routes of several steps aren't counted, and can be far faster. Against 5 measured rates of silanes' and aluminium alkyls' eliminations at high pressure, the rates were off by a mean factor of 18.1 in ωB97M-V, 19.8 in PBE0-D3(BJ) and 86.0 in r²SCAN-D4. As free-energy barriers, in ωB97M-V, 8 differences between them of over 0.2 eV (0.68 on average) were 29% off, and 100% had the right sign. So ωB97M-V missed our pass mark (tenfold, with differences under 50% off and 85% right in sign). No transition metal's rate was checked, nor the slowing at low pressure. These rates aren't in the simulation.", "HfCl4": {"fastest_at_400_°C": "HfCl4 → HfCl3 + Cl", "log10 of a ceiling on the calculated channels' forward rate per second at 200, 300 and 400 °C": {"ωB97M-V": [-38.3, -28.7, -22.1], "PBE0-D3(BJ)": [-37.9, -28.4, -21.9], "r²SCAN-D4": [-38.5, -28.9, -22.3], "ωB97M(2)": [-38.2, -28.6, -22.1], "CCSD(T)": [-38.0, -28.5, -22.0]}}, "SiCl4": {"fastest_at_400_°C": "SiCl4 → SiCl3 + Cl", "log10 of a ceiling on the calculated channels' forward rate per second at 200, 300 and 400 °C": {"ωB97M-V": [-33.7, -25.2, -19.3], "PBE0-D3(BJ)": [-31.8, -23.6, -18.0], "r²SCAN-D4": [-31.6, -23.5, -17.9], "ωB97M(2)": [-33.3, -24.9, -19.1], "CCSD(T)": [-32.7, -24.4, -18.6]}}, "H2": {"fastest_at_400_°C": "H2 → 2 H", "log10 of a ceiling on the calculated channels' forward rate per second at 200, 300 and 400 °C": {"ωB97M-V": [-39.8, -31.6, -25.8], "PBE0-D3(BJ)": [-38.0, -30.1, -24.5], "r²SCAN-D4": [-39.4, -31.3, -25.6], "ωB97M(2)": [-39.8, -31.6, -25.8], "CCSD(T)": [-40.2, -31.9, -26.1]}}}}, "simulated_growth": {"about": "Simulated every 25 °C. Growth is the metal's atoms a nm² in the last cycle, and counts from 0.15. It's unlimited, as in chemical vapour deposition, if it's over 30 or if a dose of the precursor by itself still deposits over a quarter as much after 200 to 1,900 s of it, on the shared steps, which lack any traps or routes that this cycle's add. That deposit may then still be changing, by tenfold or more. What one reactant deposits otherwise is named at about that share, and etching is a net loss of the metal. Such rates assume an endless supply of gas. Self-limited growth needn't be saturated, since the cycle may clear the residues that stop a reactant by itself. A window is where growth is self-limited, the metal's share of the deposit is within 9 at.% of the film's, the precursor doesn't go on depositing with its residues, and no foreign solid is named. One is named only if it's favoured at the end of every dose (in unlimited growth, of the precursor's), among the elements and the incomplete set of compounds, nearly all binary, that were calculated. The face also has to hold over one atom a nm² of each of its foreign elements, even if only in whole ligands, so a solid may be favoured within a window too. Of several, the one that gains most for each of its atoms is named, though another may be more stable. All four functionals put every checked deposition from a halide, a carbonyl or RuO4 too far uphill, by about half of its enthalpy's mean size, so a lack of growth, or etching, may be false even where they agree.", "rev-vdW-DF2": {"outcomes": {"50 °C": "no growth of HfSi, with solid HfCl3 favoured", "75 to 425 °C": "no growth of HfSi", "450 to 500 °C": "no growth of HfSi; a dose converts or removes nearly all of the main solid within reach, so the amounts may depend on that assumed depth", "525 °C": "etching; a dose converts or removes nearly all of the main solid within reach, so the amounts may depend on that assumed depth", "550 °C": "etching", "575 to 650 °C": "etching; a dose converts or removes nearly all of the main solid within reach, so the amounts may depend on that assumed depth"}, "°C": [100, 150, 200, 250, 300, 350, 400], "Hf in a cycle": [0, 0, 0, 0, 0, 0, 0], "Si in a cycle": [0, 0.019, 0, 0, 0, 0, 0], "Hf from the precursor alone": [0, 0, 0, 0, 0, 0, 0], "still_changing_in_the_last_cycle": "150 to 200 °C", "at_400_°C_where_the_cycles_give_no_growth": {"left_on_each_nm2": {"Si*": 3.5, "Cl*": 2.7}}}, "r²SCAN+rVV10": {"outcomes": {"50 to 100 °C": "no growth of HfSi, with solid HfCl3 favoured", "125 to 600 °C": "no growth of HfSi", "625 to 650 °C": "etching"}, "°C": [100, 150, 200, 250, 300, 350, 400], "Hf in a cycle": [0, 0, 0, 0, 0, 0, 0], "Si in a cycle": [0, 0, 0.044, 0, 0, 0, 0], "Hf from the precursor alone": [0, 0, 0, 0, 0, 0, 0], "still_changing_in_the_last_cycle": "200 to 225 °C", "at_400_°C_where_the_cycles_give_no_growth": {"left_on_each_nm2": {"Si*": 15, "HfCl3*": 2.3, "Cl*": 0.078}, "most_limiting_step": "None was confirmed. Making HfCl4* → HfCl4(g) ten times faster both ways raises the growth a few cycles later from 1.4e-07 to 3.2e-05, the most of 2 tried that pile up no residue, but that gain fades. Over the last 20 of 200 more cycles the mean growth is 7.8e-07 with that haste, and 9.4e-07 without. No other step was followed so long."}}, "optB88-vdW": {"outcomes": {"50 to 125 °C": "no growth of HfSi, with solid HfCl3 favoured", "150 to 325 °C": "no growth of HfSi", "350 °C": "no growth of HfSi; a dose converts or removes nearly all of the main solid within reach, so the amounts may depend on that assumed depth", "375 to 400 °C": "no growth of HfSi", "425 to 500 °C": "no growth of HfSi; a dose converts or removes nearly all of the main solid within reach, so the amounts may depend on that assumed depth", "525 to 650 °C": "etching; a dose converts or removes nearly all of the main solid within reach, so the amounts may depend on that assumed depth"}, "°C": [100, 150, 200, 250, 300, 350, 400], "Hf in a cycle": [0, 0, 0, 0, 0, 0, 0], "Si in a cycle": [0, 0, 0.038, 0, 0, 0, 0], "Hf from the precursor alone": [0, 0, 0, 0, 0, 0, 0], "still_changing_in_the_last_cycle": "200 to 225 °C", "at_400_°C_where_the_cycles_give_no_growth": {"left_on_each_nm2": {"Cl*": 3.5, "Si*": 2.8}}}, "RPBE": {"outcomes": {"50 to 625 °C": "no growth of HfSi", "650 °C": "etching"}, "°C": [100, 150, 200, 250, 300, 350, 400], "Hf in a cycle": [0, 0, 0, 0, 0, 0, 0], "Si in a cycle": [0, 0, 0, 0, 0, 0, 0], "Hf from the precursor alone": [0, 0, 0, 0, 0, 0, 0], "at_400_°C_where_the_cycles_give_no_growth": {"left_on_each_nm2": {"Si*": 2.5}, "most_limiting_step": "HfCl* → Hf* + Cl*, in the dose and purge of HfCl4. Its barrier on the bare face is 1.25 eV. Made ten times faster both ways, it raises the growth a few cycles later from 1.4e-05 to 0.00014, the most of 11 tried that pile up no residue. Over the last 20 of 200 more cycles the mean growth is 0.00014 with that haste, and 1.4e-05 without. It makes a bare adatom, which real growth may not need."}}, "rev-vdW-DF2, if every adsorbate crowds every other": {"50 to 575 °C": "no growth of HfSi", "600 to 650 °C": "etching"}, "rev-vdW-DF2, if a metal atom can join or leave the film with one halogen, as at a kink": {"50 °C": "no growth of HfSi, with solid HfCl3 favoured", "75 to 375 °C": "no growth of HfSi", "400 to 425 °C": "etching", "450 to 650 °C": "etching; a dose converts or removes nearly all of the main solid within reach, so the amounts may depend on that assumed depth"}}, "one_simulated_cycle": {"about": "Cycle 100 of rev-vdW-DF2's simulation at 400 °C, on each nm². Only the largest amounts are given.", "doses": [{"dose": "HfCl4", "gases_given_off_less_taken_up": {"HfCl4(g)": -0.097}, "left_after_its_purge": {"Si*": 3.5, "Cl*": 2.8, "HfCl3*": 0.069}, "change_in_solids": {}}, {"dose": "SiCl4", "gases_given_off_less_taken_up": {"SiCl4(g)": -6.3, "SiCl2(g)": 6.3, "HfCl4(g)": 0.097}, "left_after_its_purge": {"Cl*": 5.9, "SiCl3*": 3.0, "Si*": 0.31, "SiCl2*": 0.18}, "change_in_solids": {"HfSi2(s)": -0.039}}, {"dose": "H2", "gases_given_off_less_taken_up": {"HCl(g)": 13, "H2(g)": -6.3, "SiHCl3(g)": 0.0077}, "left_after_its_purge": {"Si*": 3.5, "Cl*": 2.7}, "change_in_solids": {"HfSi2(s)": 0.039}}]}, "simulated_window_up_to_400_°C": {"rev-vdW-DF2": "none", "r²SCAN+rVV10": "none", "optB88-vdW": "none", "RPBE": "none", "agreement": "No functional has one.", "rev-vdW-DF2, if every adsorbate crowds every other": "none", "rev-vdW-DF2, if the steps whose tops weren't found have no barrier": "none", "rev-vdW-DF2, if a metal atom can join or leave the film with one halogen, as at a kink": "none"}}